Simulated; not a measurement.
{"formula": "Zr2SeS3", "space_group": "C2/m", "property": "point defect", "of": {"defect": "Al on Zr's site", "site": ["Zr", "4i", 0.2457, 0, 0.1206]}, "method": {"name": "r²SCAN+rVV10 supercell at one k-point, searched from several starting structures in PBEsol, corrected for its size, and set against HSE06's band edges", "program": "VASP 6.6.1, with our DFT code for the band edges and the permittivity, and pydefect 0.10.1 for the correction", "known_error": "Twenty-four acceptors' levels were 0.26 eV from measured ones on average, and mostly too deep, and localised holes were up to 0.8 eV too deep; formation energies were 0.5 eV off for Schottky and Frenkel pairs, nearly all in halides, and a like calculation of neutral oxygen vacancies was 0.8 eV off."}, "notes": ["Only the nearest neighbours are listed, so longer bonds may be left out."], "caution": "Some of these results are doubtful; see the notes after them.", "values": {"host_band_gap_eV": 1.34, "stable_charges": [0, -1], "further_charges_may_be_stable": true, "transition_levels": [{"charges": "0/-1", "above_valence_band_eV": 0.18, "below_conduction_band_eV": 1.16}], "formation_energy_with_fermi_level_at_valence_band_top_eV": {"+1": 2.04, "0": 1.59, "-1": 1.76}, "formation_energy_with_fermi_level_in_mid_gap_eV": 1.09, "growth_for_these_energies": {"favours_the_defect": "most", "chemical_potentials_from_elements_at_0_K_eV": {"Al": -2.23, "Zr": -4.17}, "in_equilibrium_with": ["the phases into which the crystal would decompose, in its place", "solid ZrS₂ from the Materials Project", "solid ZrSe₂ from the Materials Project", "solid Al₂S₃ from the Materials Project", "solid ZrSe₂S from OQMD"]}, "unpaired_electrons": {"0": 1, "-1": 0}}, "structure": {"cell": {"a": 16.075, "b": 3.707, "c": 12.832, "beta": 130.54}, "sites": [["Zr", "4i", 0.2457, 0, 0.1206], ["Zr", "4i", 0.2528, 0, 0.626], ["Se", "4i", 0.1209, 0, 0.6865], ["S", "4i", 0.1314, 0, 0.1949], ["S", "4i", 0.3677, 0, 0.0549], ["S", "4i", 0.3662, 0, 0.5518]], "relaxed_in": "r²SCAN+rVV10", "starting_structure": "a calculated one from the Alexandria database"}, "ground_state": {"method": "r²SCAN+rVV10", "program": "our DFT code", "energy_above_hull_meV_per_atom": 10, "magnetic_order": "none"}, "notes_on_the_results": {"notes": ["Charges from +1 to −1 were calculated, in a supercell of 48 atoms whose images lie 9.8 Å apart. There, at one mean-value k-point, away from Γ, VASP relaxed ten defect structures with PBEsol, and then, with r²SCAN+rVV10, the best at each charge that the defect held. A relaxation stops, often at its first step in the second functional, once it is predicted to gain under 4 meV more in the first or 8 meV in the second, and that gain is counted. One that runs out of steps may have up to 50 meV left. The size correction (after Kumagai and Oba) uses a static permittivity of 5 to 46 by axis. Of two sites it is on the one that is lowest at a charge of −1, by 0.01 eV in PBEsol. Its other charges were started only there, and on another site its levels may differ.", "Aligned by the mean electrostatic potential, HSE06's valence-band top lies 0.24 eV below r²SCAN+rVV10's, and its conduction-band bottom 0.18 eV above r²SCAN+rVV10's, whose gap is 0.92 eV with the supercell's settings. Unless it is said below, a deep level stays put while those edges move, so its depth changes by that edge's shift.", "At the level (0/−1) the hole is localised on a single Se (one with 1 Al and 2 Zr neighbours), though it is at the point of spreading. Its energy is taken from the orbital that it empties, in the distorted cell with that orbital filled, since r²SCAN would spread it out, and moves with the valence-band top from r²SCAN to HSE06. In our tests holes that spread this far over their neighbours came out 0.2 to 0.3 eV too deep in a cell of the usual size. So this acceptor may really be shallow. It isn't known whether the defect can turn positive, since no starting structure put a second hole into the first one's distortion.", "At a charge of −1, it has 4 S at 2.44 to 2.48 Å and 2 Se at 2.58 Å, where Zr had 4 S at 2.55 to 2.59 Å and 2 Se at 2.69 Å. At a charge of 0 the defect has the localised hole. 36% of its orbital is on one Se, with 20% in all on two S nearby. The Se's bond to Al, of 2.57 Å, lengthens by 0.12 Å, and its 2 bonds to Zr, of 2.67 Å, lengthen by 0.04 Å.", "At a charge of +1 it or the atoms near it can rearrange, but the best such structure that was found misses being stable by 0.45 eV where it comes nearest: it has 4 S at 2.42 to 2.53 Å and 2 Se at 2.46 Å, where Zr had 4 S at 2.55 to 2.59 Å and 2 Se at 2.69 Å, and lies 0.3 Å off the site, and 2 S atoms have moved 0.8 Å off their sites, and two S have formed a bond of 2.12 Å.", "These energies put the crystal 10 meV per atom above its competing phases of other formulas, which is within the functional's error, so it is taken as level with them, which narrows the chemical potentials' range or fixes them.", "The following capture's numbers are only for information, and aren't settled, since the carrier is loosely trapped, and in GaN such a one's emission came out 0.8 eV too low. At a charge of 0 the defect can capture an electron from the conduction-band bottom, which frees 1.16 eV. The atoms then move, by 2.8 amu^½ Å in mass-weighted distance, and give 0.45 eV to phonons, so the emission peaks at 0.72 eV. Of that relaxation, 0.13 eV is the correction for the cell's size, mostly for the ions' polarisation beyond it. The motion and its forces are only those within the cell. By the forces that set off that motion, the phonons' mean energy is 28 meV, and so the Huang–Rhys factor is 16. That makes the band 0.26 eV wide at half its height in the cold, and 0.37 eV at 300 K. The two states' parabolas cross 0.29 eV up, which is the classical barrier to capture without light. Any error in HSE06's gap passes into these energies.", "The remaining notes are on the crystal's structure and ground state.", "At its size, the gap in r²SCAN+rVV10 is typically 20 to 40% too narrow, by our tests, and can be under half the real one."]}, "run_times": {"this_property": ["Our DFT code, r²SCAN single point, 2 runs (12 atoms): 14 s (36 k-points) and 24 s (135 k-points) on 4 vCPUs (AMD EPYC).", "Our DFT code, r²SCAN single point with band energies, 2 runs (12 atoms, 80 k-points): 9 s (bands at 69 k-points) and 15 s (bands at 157 k-points) on 16 vCPUs (AMD EPYC).", "Our DFT code, HSE06 single point with band energies (12 atoms, 60 k-points, bands at 4 k-points): 2.8 min on 16 vCPUs (AMD EPYC).", "Our DFT code, r²SCAN single point with band energies (12 atoms, 81 k-points, bands at 4 k-points): 12 s on 4 vCPUs (AMD EPYC).", "Our DFT code, r²SCAN DFPT Γ-point phonons, permittivity and Born charges with their ground state (12 atoms, 80 k-points, 320-point k-mesh for the density and further k-points of its own for the field's response): 2.5 min on 16 vCPUs (AMD EPYC).", "pydefect, finite-size charge corrections, 17 runs: 2 to 4 s each on 4 vCPUs (AMD EPYC), summing to 50 s.", "Its runs, timed or not, include those on the perfect crystal, and any on an element, but not those behind its hull of competing phases."]}}